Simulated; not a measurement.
{"series": "A free film of a compound in the phase α-PbO₂-type (Pbcn) with (001) faces, 3 layers of cations thick, at its crystal's own lattice, bare", "what_changes": "the compound", "about": "These values are gathered from the members' own records, and the series may have further members that aren't given here. A pair of members is compared in the methods that have both. The methods disagree on it if two put it in opposite orders, each by more than any stated margin, and it's otherwise too close to tell if one is within that margin. Signs are counted likewise. A percentage is null where the mean size is within the margin. Agreement between methods doesn't show that they're right.", "quantities": [{"quantity": "the mean surface energy of its two faces, in J/m²", "methods_and_checks": ["Single points, in VASP unless another code is named, on r²SCAN+rVV10 structures that the learned potential PET-MAD searched, at 0 K with static nuclei. One-shot HSE06 is HSE06's energy and levels on r²SCAN+rVV10's orbitals, without self-consistency. r²SCAN+rVV10's bare surface energies, as means over Wulff shapes, against 17 measured on oxides, nearly all by calorimetry on powders: 28% off on average (our mark is 25%), and 7 are too large in size; the changes between them are 79% off (mark 50%), and 37 of 49 go the right way. This missed our marks. The measurements disagree too: monoclinic ZrO2 has 3.45 J/m² by its heat of solution (Radha et al., 2009), and 1.93 by that of adsorbing water (Drazin and Castro, 2015). r²SCAN+rVV10's shifts of the outer atoms, against 18 from diffraction on TiO2, Al2O3, MgO and ZnO: 64% off on average (our mark is 40%), and 12 are too large in size; 16 of 18 have the right sign. This missed our marks. A search with twice the effort, from another seed, found a lower form, by over 0.02 J/m², in 0 of 40 bare films that keep their phase. The largest gain was 0.00 J/m², or 0% of their mean surface energy. The records give the forms so found, but a film with no such start may have missed as much."], "members": [{"member": "TiO2", "r²SCAN+rVV10": 1.666, "r²SCAN": 1.44, "PBEsol": 1.327, "LDA": 1.565, "one-shot HSE06": 1.312, "HSE06": 1.315}, {"member": "SnO2", "r²SCAN+rVV10": 1.932, "r²SCAN": 1.713, "PBEsol": 1.555, "LDA": 1.806, "one-shot HSE06": 1.614, "HSE06": 1.598, "PBEsol in Quantum ESPRESSO": 1.562}, {"member": "GeO2", "note": "A film that we count as having left this phase is 0.29 J/m² lower in r²SCAN+rVV10. Any faces with which it leaves its phase are passed over, so its faces needn't be those that it has at other thicknesses.", "r²SCAN+rVV10": 1.916, "r²SCAN": 1.629, "PBEsol": 1.466, "LDA": 1.813, "one-shot HSE06": 1.39, "HSE06": 1.382}], "agreement": {"margin": 0.02, "all methods": {"on_each_member's_sign": {"agree": 3, "disagree": 0}, "on_each_pair's_order": {"agree": 2, "disagree": 0, "too_close_to_tell": 1}}, "r²SCAN against r²SCAN+rVV10": {"on_each_member's_sign": {"agree": 3, "disagree": 0}, "on_each_pair's_order": {"agree": 2, "disagree": 0, "too_close_to_tell": 1}, "mean_difference": -0.244, "mean_absolute_difference_as_percent_of_the_mean_size": 13.3, "mean_absolute_difference_in_changes_between_members_as_percent_of_their_mean_size": 25.6}, "PBEsol against r²SCAN+rVV10": {"on_each_member's_sign": {"agree": 3, "disagree": 0}, "on_each_pair's_order": {"agree": 2, "disagree": 0, "too_close_to_tell": 1}, "mean_difference": -0.389, "mean_absolute_difference_as_percent_of_the_mean_size": 21.1, "mean_absolute_difference_in_changes_between_members_as_percent_of_their_mean_size": 41.7}, "LDA against r²SCAN+rVV10": {"on_each_member's_sign": {"agree": 3, "disagree": 0}, "on_each_pair's_order": {"agree": 2, "disagree": 0, "too_close_to_tell": 1}, "mean_difference": -0.11, "mean_absolute_difference_as_percent_of_the_mean_size": 6.0, "mean_absolute_difference_in_changes_between_members_as_percent_of_their_mean_size": 9.4}, "one-shot HSE06 against r²SCAN+rVV10": {"on_each_member's_sign": {"agree": 3, "disagree": 0}, "on_each_pair's_order": {"agree": 2, "disagree": 0, "too_close_to_tell": 1}, "mean_difference": -0.399, "mean_absolute_difference_as_percent_of_the_mean_size": 21.7, "mean_absolute_difference_in_changes_between_members_as_percent_of_their_mean_size": 78.2}, "HSE06 against r²SCAN+rVV10": {"on_each_member's_sign": {"agree": 3, "disagree": 0}, "on_each_pair's_order": {"agree": 2, "disagree": 0, "too_close_to_tell": 1}, "mean_difference": -0.406, "mean_absolute_difference_as_percent_of_the_mean_size": 22.1, "mean_absolute_difference_in_changes_between_members_as_percent_of_their_mean_size": 75.2}}}, {"quantity": "the film's energy over the compound's usual crystal, in meV per cation", "methods_and_checks": ["Single points, in VASP unless another code is named, on r²SCAN+rVV10 structures that the learned potential PET-MAD searched, at 0 K with static nuclei. One-shot HSE06 is HSE06's energy and levels on r²SCAN+rVV10's orbitals, without self-consistency. r²SCAN+rVV10's bare surface energies, as means over Wulff shapes, against 17 measured on oxides, nearly all by calorimetry on powders: 28% off on average (our mark is 25%), and 7 are too large in size; the changes between them are 79% off (mark 50%), and 37 of 49 go the right way. This missed our marks. The measurements disagree too: monoclinic ZrO2 has 3.45 J/m² by its heat of solution (Radha et al., 2009), and 1.93 by that of adsorbing water (Drazin and Castro, 2015). r²SCAN+rVV10's shifts of the outer atoms, against 18 from diffraction on TiO2, Al2O3, MgO and ZnO: 64% off on average (our mark is 40%), and 12 are too large in size; 16 of 18 have the right sign. This missed our marks. A search with twice the effort, from another seed, found a lower form, by over 0.02 J/m², in 0 of 40 bare films that keep their phase. The largest gain was 0.00 J/m², or 0% of their mean surface energy. The records give the forms so found, but a film with no such start may have missed as much."], "members": [{"member": "TiO2", "r²SCAN+rVV10": 837.4, "r²SCAN": 727.5, "PBEsol": 665.4, "LDA": 783.4, "one-shot HSE06": 671.6, "HSE06": 675.3}, {"member": "SnO2", "r²SCAN+rVV10": 1129.3, "r²SCAN": 1015.3, "PBEsol": 918.4, "LDA": 1053.8, "one-shot HSE06": 968.9, "HSE06": 959.0}, {"member": "GeO2", "note": "A film that we count as having left this phase is 0.29 J/m² lower in r²SCAN+rVV10. Any faces with which it leaves its phase are passed over, so its faces needn't be those that it has at other thicknesses.", "r²SCAN+rVV10": 1013.1, "r²SCAN": 885.8, "PBEsol": 797.2, "LDA": 955.9, "one-shot HSE06": 778.0, "HSE06": 773.8}], "agreement": {"margin": 3.0, "all methods": {"on_each_member's_sign": {"agree": 3, "disagree": 0}, "on_each_pair's_order": {"agree": 3, "disagree": 0}}, "r²SCAN against r²SCAN+rVV10": {"on_each_member's_sign": {"agree": 3, "disagree": 0}, "on_each_pair's_order": {"agree": 3, "disagree": 0}, "mean_difference": -117.0, "mean_absolute_difference_as_percent_of_the_mean_size": 11.8, "mean_absolute_difference_in_changes_between_members_as_percent_of_their_mean_size": 6.0}, "PBEsol against r²SCAN+rVV10": {"on_each_member's_sign": {"agree": 3, "disagree": 0}, "on_each_pair's_order": {"agree": 3, "disagree": 0}, "mean_difference": -200.0, "mean_absolute_difference_as_percent_of_the_mean_size": 20.1, "mean_absolute_difference_in_changes_between_members_as_percent_of_their_mean_size": 15.0}, "LDA against r²SCAN+rVV10": {"on_each_member's_sign": {"agree": 3, "disagree": 0}, "on_each_pair's_order": {"agree": 3, "disagree": 0}, "mean_difference": -62.2, "mean_absolute_difference_as_percent_of_the_mean_size": 6.3, "mean_absolute_difference_in_changes_between_members_as_percent_of_their_mean_size": 7.4}, "one-shot HSE06 against r²SCAN+rVV10": {"on_each_member's_sign": {"agree": 3, "disagree": 0}, "on_each_pair's_order": {"agree": 3, "disagree": 0}, "mean_difference": -187.0, "mean_absolute_difference_as_percent_of_the_mean_size": 18.8, "mean_absolute_difference_in_changes_between_members_as_percent_of_their_mean_size": 25.6}, "HSE06 against r²SCAN+rVV10": {"on_each_member's_sign": {"agree": 3, "disagree": 0}, "on_each_pair's_order": {"agree": 3, "disagree": 0}, "mean_difference": -191.0, "mean_absolute_difference_as_percent_of_the_mean_size": 19.2, "mean_absolute_difference_in_changes_between_members_as_percent_of_their_mean_size": 26.4}}}, {"quantity": "the film's gap, in eV", "methods_and_checks": ["Single points, in VASP unless another code is named, on r²SCAN+rVV10 structures that the learned potential PET-MAD searched, at 0 K with static nuclei. One-shot HSE06 is HSE06's energy and levels on r²SCAN+rVV10's orbitals, without self-consistency. The crystals' ionisation energies in HSE06, one-shot or self-consistent, against 9 from photoemission on oxides and GaN: 7% off on average (our mark is 10%), and 3 are too large in size; the changes between them are 71% off (mark 50%), and 24 of 27 go the right way. This missed our marks. A search with twice the effort, from another seed, found a lower form, by over 0.02 J/m², in 0 of 40 bare films that keep their phase. The largest gain was 0.00 J/m², or 0% of their mean surface energy. The records give the forms so found, but a film with no such start may have missed as much. One-shot gaps are wider than self-consistent ones by 10% in TiO2, 32% in CeO2, and within 5% of them in our other compounds that had both."], "members": [{"member": "TiO2", "r²SCAN+rVV10": 2.53, "one-shot HSE06": 4.12, "HSE06": 3.7}, {"member": "SnO2", "r²SCAN+rVV10": 1.18, "one-shot HSE06": 2.19, "HSE06": 2.18}, {"member": "GeO2", "note": "A film that we count as having left this phase is 0.29 J/m² lower in r²SCAN+rVV10. Any faces with which it leaves its phase are passed over, so its faces needn't be those that it has at other thicknesses.", "r²SCAN+rVV10": 2.63, "one-shot HSE06": 3.85, "HSE06": 3.86}], "agreement": {"margin": 0.05, "all methods": {"on_each_member's_sign": {"agree": 3, "disagree": 0}, "on_each_pair's_order": {"agree": 2, "disagree": 1}}, "one-shot HSE06 against r²SCAN+rVV10": {"on_each_member's_sign": {"agree": 3, "disagree": 0}, "on_each_pair's_order": {"agree": 2, "disagree": 1}, "mean_difference": 1.27, "mean_absolute_difference_as_percent_of_the_mean_size": 60.3, "mean_absolute_difference_in_changes_between_members_as_percent_of_their_mean_size": 40.0}, "HSE06 against r²SCAN+rVV10": {"on_each_member's_sign": {"agree": 3, "disagree": 0}, "on_each_pair's_order": {"agree": 3, "disagree": 0}, "mean_difference": 1.13, "mean_absolute_difference_as_percent_of_the_mean_size": 53.6, "mean_absolute_difference_in_changes_between_members_as_percent_of_their_mean_size": 15.9}}}, {"quantity": "the crystal's ionisation energy through the film's faces, as their mean, in eV", "methods_and_checks": ["Single points, in VASP unless another code is named, on r²SCAN+rVV10 structures that the learned potential PET-MAD searched, at 0 K with static nuclei. One-shot HSE06 is HSE06's energy and levels on r²SCAN+rVV10's orbitals, without self-consistency. The crystals' ionisation energies in HSE06, one-shot or self-consistent, against 9 from photoemission on oxides and GaN: 7% off on average (our mark is 10%), and 3 are too large in size; the changes between them are 71% off (mark 50%), and 24 of 27 go the right way. This missed our marks. A search with twice the effort, from another seed, found a lower form, by over 0.02 J/m², in 0 of 40 bare films that keep their phase. The largest gain was 0.00 J/m², or 0% of their mean surface energy. The records give the forms so found, but a film with no such start may have missed as much. One-shot gaps are wider than self-consistent ones by 10% in TiO2, 32% in CeO2, and within 5% of them in our other compounds that had both."], "members": [{"member": "TiO2", "r²SCAN+rVV10": 7.5, "one-shot HSE06": 8.16, "HSE06": 8.21}, {"member": "SnO2", "r²SCAN+rVV10": 8.42, "one-shot HSE06": 9.27, "HSE06": 9.24}, {"member": "GeO2", "note": "A film that we count as having left this phase is 0.29 J/m² lower in r²SCAN+rVV10. Any faces with which it leaves its phase are passed over, so its faces needn't be those that it has at other thicknesses.", "r²SCAN+rVV10": 7.93, "one-shot HSE06": 8.76, "HSE06": 8.74}], "agreement": {"margin": 0.05, "all methods": {"on_each_member's_sign": {"agree": 3, "disagree": 0}, "on_each_pair's_order": {"agree": 3, "disagree": 0}}, "one-shot HSE06 against r²SCAN+rVV10": {"on_each_member's_sign": {"agree": 3, "disagree": 0}, "on_each_pair's_order": {"agree": 3, "disagree": 0}, "mean_difference": 0.78, "mean_absolute_difference_as_percent_of_the_mean_size": 9.8, "mean_absolute_difference_in_changes_between_members_as_percent_of_their_mean_size": 20.7}, "HSE06 against r²SCAN+rVV10": {"on_each_member's_sign": {"agree": 3, "disagree": 0}, "on_each_pair's_order": {"agree": 3, "disagree": 0}, "mean_difference": 0.78, "mean_absolute_difference_as_percent_of_the_mean_size": 9.8, "mean_absolute_difference_in_changes_between_members_as_percent_of_their_mean_size": 12.0}}}, {"quantity": "the mean surface stress, in N/m", "methods_and_checks": ["Single points, in VASP unless another code is named, on r²SCAN+rVV10 structures that the learned potential PET-MAD searched, at 0 K with static nuclei. One-shot HSE06 is HSE06's energy and levels on r²SCAN+rVV10's orbitals, without self-consistency. It hasn't been checked against measurements. A search with twice the effort, from another seed, found a lower form, by over 0.02 J/m², in 0 of 40 bare films that keep their phase. The largest gain was 0.00 J/m², or 0% of their mean surface energy. The records give the forms so found, but a film with no such start may have missed as much."], "members": [{"member": "TiO2", "r²SCAN+rVV10": 0.94}, {"member": "SnO2", "r²SCAN+rVV10": 2.58}, {"member": "GeO2", "note": "A film that we count as having left this phase is 0.29 J/m² lower in r²SCAN+rVV10. Any faces with which it leaves its phase are passed over, so its faces needn't be those that it has at other thicknesses.", "r²SCAN+rVV10": -1.51}]}]}